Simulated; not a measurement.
{"formula": "SrMn2As2", "space_group": "P-3m1", "property": "relaxed structure and ground state", "method": {"name": "LAK", "program": "VASP 6.6.1", "in_general": "The crystal is relaxed with density functional theory in VASP, a plane-wave PAW code, using LAK, a meta-GGA functional, with spin. DFT starts from a learned potential's guess (PET-MAD or PET-OMat) where that lies near the starting structure, and from the starting structure too where the guess goes far. A few collinear magnetic orders are tried wherever a moment survives, and the relaxation keeps the starting symmetry unless such an order lowers it. All this is at 0 K, for perfectly ordered crystals, without zero-point energy, spin–orbit coupling, a Hubbard U or long-range dispersion forces. VASP gives the energies, forces and stresses, and our own optimiser moves the atoms and the cell, with the stress corrected for the finite cutoff."}, "caution": "Some of these results are doubtful; see the notes after them.", "structure": {"cell": {"a": 4.366, "c": 7.374}, "sites": [["Sr", "1a", 0, 0, 0], ["Mn", "2d", "1/3", "2/3", 0.3825], ["As", "2d", "1/3", "2/3", 0.7306]], "relaxed_in": "LAK", "starting_structure": "a calculated one from the Materials Project", "before_relaxation": {"space_group": "P-3m1", "cell": {"a": 4.076, "c": 7.351}, "sites": [["Sr", "1a", 0, 0, 0], ["Mn", "2d", "1/3", "2/3", 0.3877], ["As", "2d", "1/3", "2/3", 0.718]]}}, "values": {"volume_Å3_per_atom": 24.35, "density_g_per_cm3": 4.74, "formation_energy_eV_per_atom": -0.877, "band_gap_eV": 0.77, "least_direct_gap_eV": 1.67, "magnetic_order": "antiferromagnetic", "net_spin_moment_μB_per_formula_unit": 0.0, "largest_atomic_spin_moment_μB": 4.2}, "notes_on_the_results": {"notes": ["Relaxed SrMn₂As₂: space group P-3m1, 5 atoms in the primitive cell, 24.35 Å³ per atom, 4.74 g/cm³", "Neighbours: Sr has 6 As at 3.21 Å [SrAs₆ octahedron, angles 86 to 94°]. Mn has 4 As (1 at 2.57 and 3 at 2.66 Å) and 3 Mn at 3.06 Å [MnAs₄ tetrahedron]. As has 4 Mn (1 at 2.57 and 3 at 2.66 Å) and 3 Sr at 3.21 Å. The shortest Sr–Mn distance is 3.78 Å.", "Formation energy: −0.877 eV per atom, from fcc Sr (space group Fm-3m), antiferromagnetic δ-Mn (space group Im-3m, not its usual form) and grey As (space group R-3m).", "Magnetism: antiferromagnetic, with no net moment. Spins are opposed in all of the Mn–Mn pairs at 3.06 Å and in none at 4.37 Å. The spins form alternating (001) layers, 1.7 to 5.6 Å apart. The moments within atomic spheres, whose radii are about 0.4 of each atom's shortest bond and so grow with it, are Mn ±4.20 μB.", "This is the lowest state found from ten collinear starts. On the structure relaxed from parallel spins, rougher runs with fewer k-points give the states these energies in meV per Mn, by the share of Mn–Mn pairs that are opposed: 2/3 at 3.19 Å, 1/3 at 5.45 Å and 1/3 at 6.09 Å, −192; this order (all at 3.19 Å, all at 5.45 Å and all at 6.09 Å), −192; 2/3 at 3.19 Å, 1/3 at 5.45 Å and 2/3 at 6.09 Å, −190; 2/3 at 3.19 Å, none at 5.45 Å and 1/3 at 6.09 Å, −189; parallel, 0. With each relaxed and with the full k-points, this state lies 224 meV per Mn below parallel spins. The order that is lowest in the list has no final run to set against this one, so the pattern of the opposed spins is in doubt. In the rougher runs, another order has nearly this one's energy, and a gap in LAK that is about 0.6 eV wider. The list leaves out further states, from −185 up. In the list, the state at 0 is a metal.", "By our own fit to the orders' energies, the couplings compete. So a non-collinear order, which this search leaves out, may be lower.", "Band gap (LAK): 0.77 eV, indirect, from Γ to M. The least direct gap is 1.67 eV, at a point near k = (0.1, 0.01, 0.02). Here k is in the reciprocal axes of the conventional cell."], "on_the_method": {"caveats": ["The order that is lowest in the list has no final run to set against this one, so the pattern of the opposed spins is in doubt.", "By our own fit to the orders' energies, the couplings compete. So a non-collinear order, which this search leaves out, may be lower."]}}, "run_times": {"this_calculation": ["The learned potential PET-OMat, first guess at the structure, which DFT may not use (5 atoms): 8 s on 4 vCPUs (Intel Xeon).", "VASP, LAK single point, 7 runs (spin-polarised): from 1.9 min (5 atoms, 75 k-points, light settings) to 8.7 min (10 atoms, 144 k-points, light settings) on 4 vCPUs, summing to 34 min.", "VASP, LAK single point, 8 runs (spin-polarised): from 4.0 min (5 atoms, 450 k-points) to 26 min (20 atoms, 72 k-points, light settings) on 16 vCPUs, summing to 77 min.", "The learned potential PET-OMat, finite-difference Hessian to precondition DFT's relaxation, 4 runs: from 10 s (10 atoms) to 12 s (5 atoms) on 4 vCPUs (AMD EPYC), summing to 44 s.", "VASP, LAK relaxation, 4 runs (spin-polarised): from 6.8 min (5 atoms, 196 k-points, 3 steps) to 23 min (10 atoms, 54 k-points, 5 steps) on 16 vCPUs (AMD EPYC), summing to 52 min.", "VASP, LAK single point with band energies (5 atoms, 196 k-points, bands at 208 k-points, spin-polarised): 11 min on 16 vCPUs (AMD EPYC).", "Together these used 40 vCPU-hours."]}}